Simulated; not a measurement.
{"formula": "K2NaMnF6", "space_group": "I4/mmm", "property": "band gap", "method": {"name": "HSE06, without phonons or spin–orbit coupling", "program": "dft", "known_error": "In our tests on 44 magnetic insulators of 3d metals, HSE06 missed the measured gap, mostly an edge of absorption, by 0.7 eV on average, and was usually too wide."}, "notes": ["The least direct gap is taken within one spin.", "Excitations within a partly filled d shell can absorb light far below this gap.", "Coordinates of k are in the reciprocal axes of the conventional cell.", "The remaining notes are on the crystal's structure and ground state.", "r²SCAN+U can choose the wrong magnetic order, or give one to a crystal that really has none."], "caution": "The crystal's structure or ground state is in some doubt; see the notes after the results.", "values": {"band_gap_eV": 3.53, "gap_type": "indirect", "valence_top_at": "Γ", "conduction_bottom_at": "zone-boundary point k = (0.5, 0.5, 0.5)", "least_direct_gap_eV": 3.59, "least_direct_gap_at": "zone-boundary point k = (0.5, 0.5, 0.5)", "sizes_of_the_largest_moments_within_atomic_spheres_μB": {"Mn": 3.29}}, "structure": {"cell": {"a": 5.76, "c": 8.576}, "sites": [["K", "4d", 0, 0.5, 0.25], ["Na", "2a", 0, 0, 0], ["Mn", "2b", 0, 0, 0.5], ["F", "4e", 0, 0, 0.2573], ["F", "8h", 0.2712, 0.2712, 0]], "relaxed_in": "r²SCAN+U (U = 1.7 eV on Mn)", "starting_structure": "a calculated one from the Materials Project"}, "ground_state": {"method": "r²SCAN+U", "program": "dft", "energy_above_hull_meV_per_atom": 0, "band_gap_eV": 1.67, "magnetic_order": "ferromagnetic", "kind_of_order_is_decided_in_this_method": false}, "notes_on_the_results": {"notes": ["Both edges belong to the majority spin.", "The remaining notes are on the crystal's structure and ground state.", "The magnetic order is undecided, since the lowest states are too close to rank with confidence.", "The gap depends on the order: in r²SCAN+U and on the same k-points, another state, with opposed spins and no net moment, has a gap that is 0.17 eV wider."]}, "run_times": {"this_property": ["HSE06 single point with band energies (10 atoms, 75 k-points, bands at 4 k-points, spin-polarised): 26 s on 16 vCPUs (AMD EPYC)."]}}